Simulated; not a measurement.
{"formula": "Mg2TeSe", "space_group": "P3m1", "property": "point defect", "of": {"defect": "interstitial Te"}, "method": {"name": "DD-RSH-CAM supercell at one k-point, with the atoms held where r²SCAN+rVV10 left them after a search in PBEsol, and corrected for its size", "program": "VASP 6.6.1, with our DFT code for the band gap and the permittivities, and pydefect 0.10.1 for the correction"}, "notes": ["Charges from +4 to −2 were calculated, in a supercell of 48 atoms whose images lie 11.3 Å apart. There, at one mean-value k-point, away from Γ, VASP relaxed 34 defect structures with PBEsol, and then, with r²SCAN+rVV10, the best at each charge that the defect held. A relaxation stops, often at its first step in the second functional, once it is predicted to gain under 4 meV more in the first or 8 meV in the second, and that gain is counted. One that runs out of steps may have up to 50 meV left. The size correction (after Kumagai and Oba) uses a static permittivity of 7.0 to 7.5 by axis.", "VASP then ran DD-RSH-CAM on seven of the defect's structures and on the perfect cell, with the atoms held. Those are the states that were stable in r²SCAN or might become so, and the hybrid hasn't tested any other charge. The valence-band top is the perfect cell's highest level, moved by r²SCAN's step from its k-point to the true top, and the gap of 3.4 eV is DD-RSH-CAM's by our DFT code. These values leave out spin–orbit coupling, which narrows the ground state's gap by 0.26 eV. DD-RSH-CAM's share of exact exchange falls from 100% at short range to 21% at long range, which is the inverse of the crystal's electronic permittivity, and is half way between at 0.4 Å.", "The remaining notes are on the crystal's structure and ground state.", "The gap in r²SCAN+rVV10 is typically 20 to 30% too narrow, by our tests.", "With spin–orbit coupling a gap in r²SCAN+rVV10 is usually too narrow, so it needn't be nearer the real one than the gap without."], "caution": "Some of these results are doubtful; see the notes after them.", "values": {"host_band_gap_eV": 3.39, "stable_charges": [3, 2, 1, 0, -2], "transition_levels": [{"charges": "+3/+2", "above_valence_band_eV": 0.02, "below_conduction_band_eV": 3.37}, {"charges": "+2/+1", "above_valence_band_eV": 0.58, "below_conduction_band_eV": 2.8}, {"charges": "+1/0", "above_valence_band_eV": 0.86, "below_conduction_band_eV": 2.52}, {"charges": "0/-2", "above_valence_band_eV": 2.41, "below_conduction_band_eV": 0.98}]}, "structure": {"cell": {"a": 4.38, "c": 7.116}, "sites": [["Mg", "1a", 0, 0, 0], ["Mg", "1b", "1/3", "2/3", 0.4598], ["Te", "1a", 0, 0, 0.6073], ["Se", "1b", "1/3", "2/3", 0.0989]], "relaxed_in": "r²SCAN+rVV10", "starting_structure": "a calculated one from the Alexandria database"}, "ground_state": {"method": "r²SCAN+rVV10", "program": "our DFT code", "energy_above_hull_meV_per_atom": 35, "magnetic_order": "none"}, "notes_on_the_results": {"notes": ["As the Fermi level rises through the gap, the defect's charge goes from +3 to +2, then +1, then 0, then −2. (+3/+2) lies 0.02 eV above the valence-band top and 3.37 eV below the conduction-band bottom. (+2/+1) lies 0.58 eV above the valence-band top and 2.80 eV below the conduction-band bottom. (+1/0) lies 0.86 eV above the valence-band top and 2.52 eV below the conduction-band bottom. (0/−2) lies 2.41 eV above the valence-band top and 0.98 eV below the conduction-band bottom. It takes more than one electron at once (negative U), and there the charge −1 lies 0.46 eV higher.", "Counting from the valence-band top, the study from r²SCAN+rVV10's energies, in HSE06's gap of 2.7 eV, has (+2/+1) at 0.25 eV; (+1/0) at 0.54 eV; (0/−2) at 1.98 eV. That puts (+2/+1) 2.42 eV, (+1/0) 2.12 eV and (0/−2) 0.68 eV below HSE06's conduction-band bottom.", "At a charge of −2, it has 6 Mg at 2.76 to 2.88 Å and 3 Se at 3.27 Å. At a charge of 0, it has 1 Se at 2.68 Å, 4 Mg at 2.82 to 3.26 Å and 1 Te at 3.10 Å, and one Mg atom has moved 1.7 Å away from it. At a charge of +1, with one unpaired electron and 58% of the atoms' spin on one Te, it has 1 Se at 2.65 Å, 2 Mg at 2.86 to 3.18 Å and 1 Te at 3.11 Å, and one Mg atom has moved 1.9 Å away from it. At a charge of +2, it has 1 Se at 2.69 Å, 1 Mg at 2.79 Å and 2 Te at 3.00 to 3.04 Å, and one Mg atom has moved 2.0 Å away from it. At a charge of +3, with one unpaired electron and 87% of the atoms' spin on three Te and one Se, it has 1 Se at 2.68 Å, 2 Te at 2.88 to 2.94 Å and 1 Mg at 3.01 Å, and one Mg atom has moved 2.1 Å away from it.", "At a charge of +4 and −2 at least one starting structure didn't settle, or rearranged the whole cell, and is left out. That near the valence-band top, and at so high a charge, (+3/+2) may not lie in the gap at all, given the error of the correction for the cell's size. Not every starting structure settled in the search for a distortion that traps a hole at a charge of −2, so a lower state at a charge of −1 may have been missed.", "Each charge's spin was chosen at a k-point that splits degenerate levels, and in PBEsol unless another came close there, so a higher one may be the true one. Only its likeliest places were calculated, so a lower one may have been missed. At a charge of +2 and +3 it has pushed one Mg so far that it may have taken that atom's site, and left that atom as the interstitial. The two may then cost less apart. Only the nearest neighbours are listed, so longer bonds may be left out.", "The remaining notes are on the crystal's structure and ground state.", "Another structure of this formula, one from Alexandria in space group I-42d, lies 12 meV per atom below the crystal."], "on_the_method": {"known_error": "This sort of defect wasn't checked systematically, but donors' levels deeper than 0.1 eV were 0.4 eV from measured ones on average, and anion vacancies' 0.2 eV."}}, "run_times": {"this_property": ["Our DFT code, r²SCAN DFPT permittivity and Born charges with their ground state (4 atoms, 144 k-points, further k-points of its own for the field's response): 37 s on 4 vCPUs (AMD EPYC).", "Our DFT code, RPA@r²SCAN dielectric matrix at one q-point with its ground state (4 atoms, 9 k-points, 1,061 empty bands, 150 eV screening cutoff): 17 s on 16 vCPUs (AMD EPYC).", "Our DFT code, DD-RSH-CAM single point (4 atoms, 108 k-points): 19 s on 16 vCPUs (Intel Xeon).", "Our DFT code, r²SCAN single point, 2 runs (4 atoms): 6 s (108 k-points) and 11 s (450 k-points) on 4 vCPUs (AMD EPYC).", "Our DFT code, r²SCAN single point with band energies, 2 runs (4 atoms, 108 k-points): 6 s (bands at 7 k-points) and 11 s (bands at 68 k-points) on 4 vCPUs (AMD EPYC).", "Our DFT code, HSE06 single point (4 atoms, 108 k-points): 12 s on 16 vCPUs (AMD EPYC).", "Our DFT code, r²SCAN single point with band energies (4 atoms, 196 k-points, bands at 4 k-points): 8 s on 4 vCPUs (Intel Xeon).", "Our DFT code, r²SCAN DFPT Γ-point phonons, permittivity and Born charges with their ground state (4 atoms, 144 k-points, further k-points of its own for the field's response): 42 s on 4 vCPUs (AMD EPYC).", "pydefect, finite-size charge corrections, 46 runs: 2 to 6 s each on 4 vCPUs, summing to 1.8 min.", "Its runs, timed or not, include those on the perfect crystal, and the semilocal search for the defect's structures."]}}